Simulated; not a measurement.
{"property": "XPS core-level shifts at a defect", "host": "Hf₀.₅Zr₀.₅O₂ in hafnia's polar orthorhombic form, with Hf and Zr in alternate (001) planes", "formula": "HfZrO4", "space_group": "Pc", "defect": "a vacancy of Hf next to an interstitial H", "symbol": "v_Hf–H_i(-3)", "charge": -3, "series": ["Core-level shifts of the host's atoms around an interstitial guest next to a vacancy of Hf in Hf₀.₅Zr₀.₅O₂ in hafnia's polar orthorhombic form, with Hf and Zr in alternate (001) planes"], "method": "Every value is calculated by DFT, and not measured, in the plane-wave PAW program VASP 6.6.1. The cell has 144 sites, on a lattice from r²SCAN in our DFT code, with one mean-value k-point, a cutoff of 410 eV and the PAW files H, Hf_sv_GW, O and Zr_sv. The start is the lowest state of this charge in an earlier search of many sites, shapes and spins, in r²SCAN and HSE06. Its relaxation is in the meta-GGA r²SCAN, as a closed shell. That state's bonds, charges and core levels are used to choose at most three atoms, within 5.5 Å of the defect. On that structure, r²SCAN, the screened hybrid HSE06 and the GGA PBEsol give each one's binding energy as the difference of two total energies (ΔSCF), without and with a whole core hole. Its electron leaves the cell, the valence electrons relax, and the atoms and the other core electrons are held. The hole has no spin, and there is no spin–orbit coupling. Such an energy holds a constant of the PAW file, so only its shift is given, from a reference in the same supercell. Our own code aligns each cell with the perfect one by its far atoms' core levels, and takes out the potential of a charged defect's images, as Kumagai and Oba's point charges (Phys. Rev. B 89, 195205) in the crystal's calculated static permittivity. Bader charges are from critic2, with the smooth valence density summed in the whole density's basins, so they can differ from all-electron ones. The warm-ups start from neutral atoms' density, which in a charged cell draws a harmless warning from VASP's mixer (BRMIX).", "definitions": "A positive shift is to a higher binding energy. It's that between two peaks of one sample, with one Fermi level, in the limit of few defects. A defect that moves the Fermi level also moves all the peaks together, which isn't counted. A charged defect's own potential is counted, with no screening by free carriers or by a nearby defect of the other sign. The initial-state part is from the Kohn–Sham core level in the ground state, and the screening part is the rest, which is negative where the electrons screen the hole better than at the reference. The final state is the one that an SCF with a closed shell reached, and there are no satellites, widths or intensities. Few atoms lie beside a dilute defect, so a shift doesn't show that its peak could be seen. A small v is a vacancy.", "lab_check": "This method missed its lab check, whose mark was a mean miss of 25%. On 36 shifts of a host's atom with one or two known bonds changed, r²SCAN's mean miss was 0.63 eV, or 56% of the measured shifts' mean size (59% in HSE06 and 52% in PBEsol). Of the 34 that were measured at 0.3 eV or more, it gave 33 the right sign and 1 almost no shift, but it gave the smaller shift of Si–H in silicon the wrong sign. All are lines of O, C, Si, Ge or As, so no metal's line was checked, and none was measured at a lone defect in a bulk crystal. They are of the same bond at a surface, at an interface or in a film, where its strain, screening and charge differ. Our shift was too large in 13 of the 14 where our defect was charged (mostly O–H), and too small in 15 of the 22 where it was neutral. On 6 shifts between two forms of a guest, mostly in heavily doped or implanted samples, r²SCAN's mean miss was 2.55 eV (89%), with every sign right. Most of that miss is from two shifts in SiO₂ between forms of opposite charge, which it made about 2.5 times too large.", "known_error": "In our tests in r²SCAN, a cell about twice as large moved 35 shifts at 16 charged defects by a mean 0.02 eV (1.5% of their mean size) and at most 0.08, and 12 shifts at 6 neutral ones by a mean 0.04 eV (6%) and at most 0.15, at a deep defect in silicon. A cutoff of 600 eV with harder PAW files for the light elements moved 20 shifts by a mean 0.01 eV (0.7%). Like atoms' core levels in the perfect cells differ by up to 0.04 eV, and mostly by under 0.01, so a shift of under 0.1 eV means little. Searching 61 defects again, with three times the random moves, found a lower state at 7 of their 183 stable charges (4%).", "notes": ["H has no core level."], "lines": [{"line": "O 1s", "atom": "O2", "which": "an O that is bonded to H, and is on or near a site of its own, 1.0 Å from the nearest part of the defect", "neighbours_in_r²SCAN": "1 H at 0.97 Å, 1 Hf at 2.14 Å and 1 Zr at 2.18 Å", "Bader_charge_in_r²SCAN_e": -1.37, "against": "the line of O on the same kind of site in the perfect crystal", "shift_eV": {"r²SCAN": 1.0, "HSE06": 0.98, "PBEsol": 0.88}, "shift_from_the_mean_line_of_all_its_sites_eV": {"r²SCAN": 0.78, "HSE06": 0.73, "PBEsol": 0.65}, "agreement_between_methods": "The three methods agree on the sign. They span 0.12 eV, or 13% of their mean size.", "parts_in_r²SCAN_eV": {"initial_state": 0.24, "screening": 0.76}, "alignment_and_images_included_in_r²SCAN_eV": -0.58, "reference_sites_in_r²SCAN": [{"share": 0.25, "neighbours": "2 Hf at 2.12 to 2.24 Å and 2 Zr at 2.15 to 2.26 Å", "Bader_charge_e": -1.34, "shift_from_the_mean_eV": 0.21}, {"share": 0.25, "neighbours": "2 Hf at 2.13 to 2.25 Å and 2 Zr at 2.13 to 2.26 Å", "Bader_charge_e": -1.34, "shift_from_the_mean_eV": 0.23}, {"is_this_atom's": true, "share": 0.25, "neighbours": "2 Hf at 2.04 to 2.13 Å and 1 Zr at 2.17 Å", "Bader_charge_e": -1.32, "shift_from_the_mean_eV": -0.22}, {"share": 0.25, "neighbours": "2 Zr at 2.04 to 2.16 Å and 1 Hf at 2.13 Å", "Bader_charge_e": -1.32, "shift_from_the_mean_eV": -0.22}]}, {"line": "O 1s", "atom": "O6", "which": "of the O at and around the defect, the one with the largest initial-state shift, which is on or near a site of its own, 2.4 Å from the nearest part of the defect", "neighbours_in_r²SCAN": "2 Zr at 2.04 to 2.16 Å and 1 Hf at 2.07 Å", "Bader_charge_in_r²SCAN_e": -1.3, "against": "the line of O on the same kind of site in the perfect crystal", "shift_eV": {"r²SCAN": -1.15, "HSE06": -1.21, "PBEsol": -1.12}, "shift_from_the_mean_line_of_all_its_sites_eV": {"r²SCAN": -0.92, "HSE06": -0.97, "PBEsol": -0.89}, "agreement_between_methods": "The three methods agree on the sign. They span 0.09 eV, or 8% of their mean size.", "parts_in_r²SCAN_eV": {"initial_state": -1.1, "screening": -0.05}, "alignment_and_images_included_in_r²SCAN_eV": -0.57, "reference_sites_in_r²SCAN": [{"share": 0.25, "neighbours": "2 Hf at 2.12 to 2.24 Å and 2 Zr at 2.15 to 2.26 Å", "Bader_charge_e": -1.34, "shift_from_the_mean_eV": 0.21}, {"is_this_atom's": true, "share": 0.25, "neighbours": "2 Hf at 2.13 to 2.25 Å and 2 Zr at 2.13 to 2.26 Å", "Bader_charge_e": -1.34, "shift_from_the_mean_eV": 0.23}, {"share": 0.25, "neighbours": "2 Hf at 2.04 to 2.13 Å and 1 Zr at 2.17 Å", "Bader_charge_e": -1.32, "shift_from_the_mean_eV": -0.22}, {"share": 0.25, "neighbours": "2 Zr at 2.04 to 2.16 Å and 1 Hf at 2.13 Å", "Bader_charge_e": -1.32, "shift_from_the_mean_eV": -0.22}]}, {"line": "Zr 3d", "atom": "Zr18", "which": "of the Zr at and around the defect, the one with the largest initial-state shift, which is on or near a site of its own, 3.4 Å from the nearest part of the defect", "neighbours_in_r²SCAN": "7 O at 1.94 to 2.28 Å", "Bader_charge_in_r²SCAN_e": 2.63, "against": "the line of Zr in the perfect crystal", "shift_eV": {"r²SCAN": -0.73, "HSE06": -0.75, "PBEsol": -0.7}, "agreement_between_methods": "The three methods agree on the sign. They span 0.05 eV, or 7% of their mean size.", "parts_in_r²SCAN_eV": {"initial_state": -0.72, "screening": -0.01}, "alignment_and_images_included_in_r²SCAN_eV": -0.56, "reference_sites_in_r²SCAN": [{"neighbours": "7 O at 2.04 to 2.26 Å", "Bader_charge_e": 2.67}]}], "structure_in_r²SCAN": {"shape": "One H lies between the sites, with 1 O at 0.97 Å. A 7-fold site of Hf is empty, 1.11 Å from the H.", "largest_force_eV_per_Å": 0.03, "triplet_above_the_closed_shell_at_this_structure_and_k_point_eV": 4.52, "nearest_and_most_shifted_atoms": {"columns": "atom, x, y and z (Å from the defect's middle), Bader charge (e), and initial-state shift (eV; Hf 4f, O 1s and Zr 3d) from its own site in the perfect crystal, or for one of the defect's own atoms from its reference", "rows": ["H1 -0.236 0.470 -0.170 +0.70 –", "O2 -0.641 1.286 -0.505 -1.37 +0.24", "O3 -1.286 -1.484 1.467 -1.27 -1.07", "O4 2.027 0.651 -0.686 -1.26 -0.95", "O5 1.549 -1.950 1.527 -1.28 -1.01", "O6 1.470 -2.019 -1.195 -1.30 -1.10", "O7 0.750 0.503 2.358 -1.25 -0.94", "O8 -1.473 -1.587 -1.206 -1.28 -0.87", "Zr9 -0.057 2.222 -2.386 +2.66 -0.31", "Hf10 -2.422 2.237 0.193 +2.65 -0.30", "O11 -1.919 1.283 2.022 -1.32 -0.40", "O12 -3.289 0.548 -0.530 -1.33 -0.32", "O13 0.752 0.550 -3.159 -1.32 -0.40", "O14 1.264 3.267 -1.100 -1.34 -0.40", "Zr15 2.482 -0.462 -2.298 +2.66 -0.65", "Zr16 -0.095 -2.727 2.623 +2.65 -0.55", "Zr17 2.470 -0.486 2.684 +2.64 -0.71", "Zr18 -0.114 2.195 2.731 +2.63 -0.72"]}, "primitive_cell_Å": ["0.0000 5.0511 0.0000", "-0.0077 0.0000 5.0781", "5.2654 0.0000 -0.0080"], "supercell_matrix": [[-2, 1, -1], [1, -2, -1], [-1, -2, 1]], "nearest_image_Å": 12.5}, "run_times": ["r²SCAN relaxation in VASP, with core levels and a triplet's single point (144 atoms): 1,127 s on 16 vCPUs (Intel Xeon).", "r²SCAN relaxation of the perfect cell in VASP, with core levels (144 atoms): 748 s on 16 vCPUs (AMD EPYC).", "r²SCAN single point in VASP, and its Bader charges in critic2, 2 runs (144 atoms): 236 to 243 s each on 16 vCPUs (AMD EPYC).", "r²SCAN single points without a core hole and with each, in VASP, from a semilocal warm-up, 3 runs (144 atoms): 470 to 1,071 s each on 16 vCPUs (AMD EPYC, Intel Xeon).", "HSE06 single point without a core hole, in VASP, from a semilocal warm-up, 2 runs (144 atoms): 1,276 to 1,323 s each on 16 vCPUs (AMD EPYC).", "HSE06 single point with a core hole, in VASP, from a semilocal warm-up, 8 runs (144 atoms): 939 to 1,530 s each on 16 vCPUs (AMD EPYC, Intel Xeon).", "PBEsol single points without a core hole and with each, in VASP, from a semilocal warm-up, 3 runs (144 atoms): 459 to 577 s each on 16 vCPUs (AMD EPYC).", "PBEsol single point without a core hole, in VASP, from a semilocal warm-up (144 atoms): 122 s on 16 vCPUs (AMD EPYC)."]}